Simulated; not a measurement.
{"formula": "FeBr3", "space_group": "R-3", "property": "lattice thermal conductivity", "of": {"temperature_K": 600}, "method": {"name": "the phonons' Boltzmann equation with three-phonon, four-phonon and isotope scattering but none by spins, and wave-like tunnelling between branches, on forces from r²SCAN+U+rVV10", "program": "The DFT code, phono3py 4.13 and FourPhonon 1.3, with our own scripts for the force constants", "known_error": "In our test of r²SCAN+rVV10 near 300 K on 14 crystals of layers or chains, and none of molecules, it was typically a factor of 1.4 from the measured value, and mostly too high. None of those was a metal or a magnet, or held hydrogen."}, "notes": ["The conductivity is a mean over directions, for the perfect lattice as it is at 0 K, whether or not that survives to this temperature.", "The force constants were fitted to the forces in 84 randomly displaced supercells, with Born charges found by perturbation theory with PBEsol+U, on the crystal as relaxed in that, with a U of 3.5 eV on Fe.", "Across weak bonds the value is the least sure: in three layered crystals, other random supercells moved it by 11 to 24%, and the ratio of the best direction to the worst by up to 37%.", "The forces are those of the antiferromagnetic state that was calculated, at 0 K. Heat that the spins carry is left out, and so is their scattering of phonons. That scattering would lower the lattice's part, above all where the spins are disordered. In our test at 300 K, MnF₂, MnO and MnTe, and NiO and Fe₂O₃ with a U, came out at 0.7 to 1.4 times their measured conductivities, but Cr₂O₃ at 3.4 times.", "The strongest bonds set the cubic forces' share, which says little of a loosely held atom.", "The carriers' medians are weighted by the heat that each mode carries, and that of the free path needn't be the product of the other two. These medians follow whichever modes still carry the heat, so more scattering can raise them.", "The carriers' speed along a direction is only its part that way, and the figures that name no direction are of the mean.", "Branches are counted from the lowest at each wavevector.", "The phonons' mesh has 1,089 wavevectors, and a listed mode's share of the heat is that of all its equivalent wavevectors together. The modes nearest Γ also stand for the longer waves that the mesh misses, so their shares, and those of the lowest frequencies, depend on the mesh. The four-phonon rates are sampled at random, so the lifetime and share of a mode that is scattered mostly that way can be far off.", "Tunnelling between branches is in the conductivity, and is left out of the shares of the heat and of the medians.", "The heat capacity and the diffusivity too are the vibrations' alone.", "Wavevectors q are in the reciprocal axes of the conventional cell.", "The remaining notes are on the crystal's structure and ground state.", "In our tests on five chlorides and bromides, the gap in r²SCAN with a U was up to 1.5 eV too narrow.", "r²SCAN+U+rVV10 can choose the wrong magnetic order, or give one to a crystal that really has none."], "caution": "Some of these results are doubtful; see the notes after them.", "structure": {"cell": {"a": 6.43, "c": 18.416}, "sites": [["Fe", "6c", 0, 0, 0.1664], ["Br", "18f", 0.0009, 0.3529, 0.4202]], "relaxed_in": "r²SCAN+U+rVV10 (U = 2.5 eV on Fe)", "starting_structure": "a calculated one from the Materials Project"}, "values": {"conductivity_W_per_m_K": 1.2, "conductivity_by_axis_W_per_m_K": {"a": 1.6, "b": 1.6, "c": 0.34}, "isotopically_pure_conductivity_W_per_m_K": 1.2, "conductivity_in_100_nm_grains_W_per_m_K": 1.0, "conductivity_by_axis_within_one_100_nm_grain_W_per_m_K": {"a": 1.4, "b": 1.4, "c": 0.3}, "frequency_below_which_heat_is_carried_in_100_nm_grains_cm-1": {"50%": 40, "90%": 92}, "percent_of_heat_by_the_lowest_three_branches_in_100_nm_grains": 74, "lattice_thermal_diffusivity_mm2_per_s": 0.77, "isochoric_heat_capacity_MJ_per_m3_K": 1.49, "heat_carriers": {"median_free_path_nm": 9.2, "median_speed_km_per_s": 1.7, "median_lifetime_ps": 4.8, "percent_of_heat_capacity_that_carries_half_the_heat": 2.0}, "heat_carriers_along_the_best_direction": {"median_speed_km_per_s": 1.4, "median_lifetime_ps": 4.4, "percent_of_heat_capacity_that_carries_half_the_heat": 1.4}, "heat_carriers_along_the_worst_direction": {"median_speed_km_per_s": 1.3, "median_lifetime_ps": 8.5, "percent_of_heat_capacity_that_carries_half_the_heat": 0.29}, "frequency_below_which_heat_is_carried_cm-1": {"50%": 36, "90%": 90}, "percent_of_heat_by_frequency_cm-1": {"0 to 20": 21, "20 to 40": 35, "40 to 60": 21, "60 to 80": 7, "80 to 100": 9, "100 to 120": 3, "over 120": 3}, "percent_of_heat_by_branch": {"1": 18, "2": 27, "3": 33, "4": 2, "5": 3, "6": 1, "7 to 24": 16}, "modes_that_carry_the_most_heat": [{"branch": 3, "at": "q = (1/11, 0, 0)", "equivalent_wavevectors": 6, "frequency_cm-1": 18, "speed_km_per_s": 3.3, "lifetime_ps": 29, "percent_of_heat": 5.8}, {"branch": 2, "at": "q = (1/11, 0, 0)", "equivalent_wavevectors": 6, "frequency_cm-1": 11, "speed_km_per_s": 2.0, "lifetime_ps": 46, "percent_of_heat": 3.2}, {"branch": 3, "at": "q = (1/11, 0, 1/3)", "equivalent_wavevectors": 6, "frequency_cm-1": 20, "speed_km_per_s": 2.9, "lifetime_ps": 16, "percent_of_heat": 2.3}, {"branch": 3, "at": "q = (0, 1/11, 1/3)", "equivalent_wavevectors": 6, "frequency_cm-1": 20, "speed_km_per_s": 2.9, "lifetime_ps": 14, "percent_of_heat": 2.1}, {"branch": 1, "at": "q = (1/11, 0, 1/3)", "equivalent_wavevectors": 6, "frequency_cm-1": 13, "speed_km_per_s": 1.8, "lifetime_ps": 26, "percent_of_heat": 1.5}, {"branch": 3, "at": "q = (1/11, 1/11, 0)", "equivalent_wavevectors": 6, "frequency_cm-1": 31, "speed_km_per_s": 3.0, "lifetime_ps": 11, "percent_of_heat": 1.5}, {"branch": 1, "at": "q = (0, 1/11, 1/3)", "equivalent_wavevectors": 6, "frequency_cm-1": 13, "speed_km_per_s": 1.8, "lifetime_ps": 23, "percent_of_heat": 1.3}, {"branch": 3, "at": "q = (2/11, −1/11, 1/3)", "equivalent_wavevectors": 6, "frequency_cm-1": 31, "speed_km_per_s": 3.0, "lifetime_ps": 10.0, "percent_of_heat": 1.2}], "heat_capacity_weighted_anharmonic_linewidth_percent_of_frequency": 5.3, "cubic_forces_at_classical_thermal_displacements_percent_of_harmonic": 27, "four_phonon_percent_of_heat_carrying_phonons_scattering": 17, "tunnelling_percent_of_conductivity": 15}, "ground_state": {"method": "r²SCAN+U+rVV10", "program": "dft", "energy_above_hull_meV_per_atom": 0, "magnetic_order": "antiferromagnetic"}, "notes_on_the_results": {"notes": ["The conductivity would be 19% higher without four-phonon scattering, and 3% lower in the relaxation-time approximation.", "Our own correction for the longest sound waves, which phono3py's mesh samples poorly, gives 7% of the conductivity.", "The grains' walls are taken to scatter every phonon. The conductivity in grains includes 0.17 W/(m K) of tunnelling, which was calculated again with the walls' scattering added to the modes' widths. The values by axis within one grain include tunnelling.", "Tunnelling isn't calculated again for the mean values without four-phonon scattering and with one isotope of each element, but is held at 0.17 W/(m K).", "By the fitted force constants, the lowest optical mode at Γ is 65 cm⁻¹, with 100% of its kinetic energy on Br; and the lowest mode of the waves that double the cell, at q = (0, 0, 3/2), is 20 cm⁻¹, moving the atoms mostly perpendicular to c, with 80% of its kinetic energy on Br and 20% on Fe. Under 40 cm⁻¹ the fit can be off by tens of cm⁻¹, and can hide a weak instability. A mode can be low because its atoms are heavy, so these shares needn't show which atom is held most loosely.", "At 600 K its phonons are strongly damped. Heat then also shifts their frequencies, which is left out, and can change the value by a third or more.", "A separate calculation of its harmonic spectrum, by frozen waves, found no imaginary mode at its own wavevectors."]}, "run_times": {"this_property": ["Drawing of randomly displaced supercells: 1 s on 4 vCPUs (Intel Xeon).", "r²SCAN+U+rVV10 single point, 88 runs (spin-polarised): from 16 s (48 atoms, 6 k-points) to 56 s (80 atoms, 2×2×2 k-mesh) on 16 vCPUs (AMD EPYC), summing to 50 min.", "PBEsol+U single point (16 atoms, 25 k-points, spin-polarised): 10 s on 4 vCPUs (AMD EPYC).", "PBEsol+U relaxation, 2 runs (16 atoms, spin-polarised): 9 s (98 k-points, 2 steps) and 13 s (25 k-points, 7 steps) on 16 vCPUs (AMD EPYC).", "PBEsol+U single point with band energies, 2 runs (16 atoms, 98 k-points, spin-polarised): 13 s (bands at 28 k-points) and 16 s (bands at 51 k-points) on 16 vCPUs (AMD EPYC).", "PBEsol+U DFPT permittivity and Born charges with their ground state (16 atoms, 50 k-points, further k-points of its own for the field's response, spin-polarised): 66 s on 16 vCPUs (AMD EPYC).", "phono3py and FourPhonon, phonon Boltzmann transport with three-phonon scattering and randomly sampled four-phonon processes, after a fit of force constants to given forces (8 atoms, 1,089 three-phonon q-points): 3.4 min on 16 vCPUs (AMD EPYC).", "Together these used 15 vCPU-hours."]}}